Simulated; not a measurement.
{"formula": "Y2Co2Cu", "space_group": "C2/c", "property": "electric field gradients and quadrupole couplings", "method": {"name": "r²SCAN", "program": "dft", "known_error": "In our tests on 74 crystals, none a known magnet or with a U, 83 quadrupole couplings lay typically 10% from the measured ones, but small ones can be far off, and in four salts with nearly degenerate d orbitals Fe's Mössbauer splittings were mostly 1.6 to 3 times too large."}, "notes": ["The gradients are for atoms at rest. Vzz is the tensor's principal value of largest size. A coupling is the size of eQVzz/h, for the isotope's tabulated quadrupole moment Q (Stone, IAEA, INDC(NDS)-0833, 2021).", "The gradients are those of the magnetic state, whose order, uneven filling of the orbitals or slight distortion can give a site a gradient or an asymmetry that the structure's symmetry forbids. Where it makes a site's atoms differ, the largest is given. An NQR line leaves out the hyperfine field of that order, which would split it.", "The remaining notes are on the crystal's structure and ground state.", "r²SCAN puts the magnetic metals Cr, Fe and Co too low in energy beside many of their compounds, so one that has been made can seem unstable, most of all where that element is among its competing phases.", "r²SCAN can give a metal moments that are too large, or that the real one lacks, and can choose the wrong order."], "caution": "Some of these results are doubtful; see the notes after them.", "values": {"sites": {"Y": {"Vzz_1e21_V_per_m2": 7.48, "asymmetry": 0.53}, "Co": {"Vzz_1e21_V_per_m2": -4.08, "asymmetry": 0.42, "isotope": "59Co", "quadrupole_coupling_size_MHz": 41.5, "highest_NQR_line_MHz": 8.73}, "Cu": {"Vzz_1e21_V_per_m2": -4.95, "asymmetry": 0.53, "Vzz_axis": "at 21° to its shortest bond (to Co)", "isotope": "63Cu", "quadrupole_coupling_size_MHz": 26.3, "highest_NQR_line_MHz": 13.8}}}, "structure": {"cell": {"a": 8.512, "b": 5.419, "c": 8.036, "beta": 103.66}, "sites": [["Y", "8f", 0.1528, 0.1253, 0.1531], ["Co", "8f", 0.1316, 0.37, 0.503], ["Cu", "4e", 0, 0.6303, 0.25]], "relaxed_in": "r²SCAN", "starting_structure": "a calculated one from the Alexandria database"}, "ground_state": {"method": "r²SCAN", "program": "dft", "energy_above_hull_meV_per_atom": 113, "magnetic_order": "antiferromagnetic"}, "notes_on_the_results": {"notes": ["By Löwdin's projections, Cu's d orbitals hold 9.70 electrons, and dxy + dx²−y² − (dxz + dyz)/2 − dz² is +0.01, with z along the axis of Vzz. These counts move charge from anions to cations, so they compare only between sites with like neighbours, and to about 0.03 electron. A positive imbalance makes Vzz more positive, but uneven p orbitals, which aren't counted, often outweigh it.", "At Y and Co, a coarser mesh of k-points may change the gradient by up to a quarter, or by 0.04 × 10²¹ V/m² where it is small.", "The remaining notes are on the crystal's structure and ground state.", "Another structure of this formula, one from Alexandria in space group Immm, lies 49 meV per atom below the crystal."]}, "run_times": {"this_property": ["r²SCAN single point with electric field gradients, 2 runs (10 atoms, spin-polarised): 6.0 min (1,152 k-points) and 11 min (2,304 k-points) on 16 vCPUs (Intel Xeon).", "r²SCAN single point (10 atoms, 500 k-points, spin-polarised): 2.6 min on 16 vCPUs (Intel Xeon).", "Together these used 5.3 vCPU-hours."]}}